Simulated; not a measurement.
{"formula": "KScPuCl6", "space_group": "P-31c", "property": "band gap", "method": {"name": "HSE06, without phonons or spin–orbit coupling", "program": "dft", "known_error": "We have no test on such magnets, and in our tests on four magnetic dioxides of actinides HSE06 missed the measured gap by 0.3 eV on average."}, "notes": ["The least direct gap is taken within one spin.", "Spin–orbit coupling, which is left out, splits the 5f bands of plutonium, and may change this gap markedly.", "HSE06 with spin–orbit coupling isn't set up here for magnets.", "The remaining notes are on the crystal's structure and ground state.", "A partly filled 5f shell has several states in r²SCAN, and a calculation can end in one that is up to 0.1 eV per atom above the lowest, with another gap and another ranking of the magnetic orders.", "r²SCAN puts the filled 5f levels of plutonium too high and the empty ones too low, so the real gap may be much wider than r²SCAN's, as it was by 1.5 to 2 eV in our tests of three dioxides.", "The ground state's two gaps alone don't show whether spin–orbit coupling has inverted the bands.", "r²SCAN+rVV10 can choose the wrong magnetic order, or give one to a crystal that really has none."], "caution": "The crystal's structure or ground state is in some doubt; see the notes after the results.", "structure": {"cell": {"a": 6.97, "c": 12.732}, "sites": [["K", "2b", 0, 0, 0], ["Sc", "2c", "1/3", "2/3", 0.25], ["Pu", "2d", "2/3", "1/3", 0.25], ["Cl", "12i", 0.0316, 0.3803, 0.135]], "relaxed_in": "r²SCAN+rVV10", "starting_structure": "a calculated one from the Alexandria database"}, "values": {"band_gap_eV": 1.09, "gap_type": "indirect, but nearly direct", "valence_top_at": "Γ", "conduction_bottom_at": "M", "least_direct_gap_eV": 1.12, "least_direct_gap_at": "M", "band_gap_with_spin_orbit_eV": null}, "ground_state": {"method": "r²SCAN+rVV10", "program": "dft", "energy_above_hull_meV_per_atom": 41, "band_gap_eV": 0.32, "band_gap_with_spin_orbit_eV": 0.14, "magnetic_order": "ferromagnetic", "kind_of_order_is_decided_in_this_method": false}, "notes_on_the_results": {"notes": ["Both edges belong to the majority spin.", "The remaining notes are on the crystal's structure and ground state.", "The ground state's moments on plutonium are the spins alone, without the orbital moments that spin–orbit coupling brings. The real moments on plutonium, and their order, may be quite different, or they may vanish.", "The magnetic order is undecided, since the lowest states are too close to rank with confidence."]}, "run_times": {"this_property": ["HSE06 single point with band energies (18 atoms, 18 k-points, bands at 2 k-points, spin-polarised): 4.6 min on 16 vCPUs (Intel Xeon).", "HSE06 single point with band energies (18 atoms, 18 k-points, bands at 2 k-points, spin-polarised): 3.8 min on 32 vCPUs (Intel Xeon).", "PBEsol+U single point, 2 runs (18 atoms, 12 k-points, spin-polarised): 14 to 20 s each on 4 vCPUs (Intel Xeon).", "PBEsol+U search for the lowest filling of the orbitals (18 atoms, 12 k-points, spin-polarised, light settings): 51 s on 4 vCPUs (Intel Xeon).", "Together these used 3.3 vCPU-hours."]}}